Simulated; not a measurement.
{"step": "MoO2I2* → MoO2I* + I*", "covered_by": "Si*, 6 in the cell, or 5.4 a nm²", "face": "Mo(321)", "about": "Part of a network of reactions for the thermal atomic layer deposition of Mo on itself. The slab was cut from the crystal at rev-vdW-DF2's lattice (a = 3.149 Å), and is 8.2 Å thick, with its lowest 45% of atoms held. It has narrow (110) terraces, between close-packed steps. In rev-vdW-DF2's tests of this slab with Cl, CO and an adatom, a finer k-mesh than the energies' moved an energy of adsorption by up to 0.02 eV (0.9%), a wider cell (where the site was the same) by 0.010 eV (0.5%), and more held layers by 0.007 eV (0.4%), where the percentages are of those energies' mean size.", "method": "Plane-wave PAW DFT in our DFT code. rev-vdW-DF2 made the structures and vibrations, from starts that learned potentials proposed, and r²SCAN+rVV10, optB88-vdW and RPBE are single points on those structures. optB88-vdW is close kin to rev-vdW-DF2, so their agreement shows little. RPBE has no dispersion, so it binds large fragments too weakly, to the slab and to each other. A star marks what is adsorbed. Energies are electronic, with no zero-point energy unless they say so. PET-MAD ran with D3 dispersion. The slab is Mo66, with its lowest 30 atoms held, in a cell of 1.11 nm² by 25 Å, with a dipole correction. Its k-mesh is 2×2 shifted for structures and 3×3 for energies, which are extrapolated from a Gaussian smearing of 0.2 eV. Each energy had a search for lower electronic states. rev-vdW-DF2's also tested for a magnet, and the other methods have spin only where it found one. In a bond or a structure the slab's atoms are marked (s) and the layer's (l), and z is from the slab's highest atom under the layer alone. Atoms count as bonded within 1.22 times the sum of their covalent radii plus 0.1 Å, and hollows of different stacking aren't told apart. Wavenumbers are with the slab held still, so by the reduced mass the stretch of a bond to one of its atoms is too low, by up to about half where that atom is much the lighter. The layer is held still too, so the stretch of a heavy atom's bond to one of its light atoms can be several times too low. The layer serves as the surface. Its atoms stay near their places in the lowest arrangement found in which all touch the slab, and none of the slab's moves by over about 1.8 Å. Each energy is taken against that layer alone. Whatever the equation names is added to the whole layer. Whether such a layer would form, or last at a process's temperature, isn't tested here. Each reactant and product is at its lowest found, in a cell of its own with the whole layer.", "the_layer_alone_in_rev-vdW-DF2": {"copies_by_their_bonds": {"Si to 6 Mo": 6}, "contacts_of_bonding_length_between_copies": {"Si–Si": 6}}, "search": "The learned potential PET-MAD began 18 scans and 40 guesses with the bonds half made, and refined the lowest. DFT tried 2 of its lowest paths, and a lower one may exist. Moves between sites are taken to be faster than the step.", "known_errors": ["Against 15 barriers of small molecules on Ru, Rh, Ir and NiAl, derived from measurements (three are those of functionals that match molecular beams, one of them RPBE), the mean absolute error was 0.41 eV (46% of the mean size) in rev-vdW-DF2, 0.50 (55%) in r²SCAN+rVV10, 0.35 (39%) in optB88-vdW and 0.16 (18%) in RPBE. On average rev-vdW-DF2 put the 7 from the gas 0.56 eV (77%) too low, the 5 splittings on the surface 0.29 eV (31%) too low and the 3 recombinations 0.28 eV (22%) too high. In rev-vdW-DF2, 29 differences between them of over 0.2 eV (0.87 on average) were 58% off, and 86% had the right sign. So rev-vdW-DF2 missed our pass mark (0.2 eV and 25%, with differences under 50% off and 85% right in sign). RPBE met it. Trends between faces are barely tested. No measured case had a halogen, a precursor or a large ligand, or was on Mo or a silicide.", "In all 26 whole reactions that were checked against tabulated enthalpies (of metal halides, carbonyls and RuO₄), all four methods put the way from the gaseous precursor to the film too far uphill, by a mean 1.6 to 1.9 eV a molecule (47% to 57% of the mean size). Their spread doesn't show this error, and how it's shared among the steps is unknown.", "That check is of clean faces. Among spectators only two values were checked, water's binding among O on Ru and CO's barrier to burning among O on Rh (with 0.44 of a layer, against the measured 0.5), and the mean absolute error was 0.18 eV (20% of the mean size) in rev-vdW-DF2, 0.33 (37%) in r²SCAN+rVV10, 0.18 (21%) in optB88-vdW and 0.27 (30%) in RPBE. These are too few for a pass.", "A lower arrangement may exist. A fragment that is no step's reactant has seldom had such a start.", "Of 161 random states and tops on covered faces, a search twice as long from another seed found one lower by over 0.1 eV for 29 (18%), by 1.12 eV at most, and only a higher one for 25. It found one for 1 of the 2 that had none.", "In 14 random cases with no spin in the narrower cells, VASP's r²SCAN+rVV10 gave the saddles' heights over their two ends within 0.008 eV of this program's on average (1.0% of their mean size), and 0.04 eV at worst."], "outcome": "The top is a saddle that was converged on DFT's forces, with a negative curvature along its mode. DFT relaxations from its two sides gave the structures before and after it. Those could stop at 0.05 eV/Å, so either may be a shelf and no true minimum.", "top_above_the_reactants_eV": {"covered": {"rev-vdW-DF2": 0.27, "r²SCAN+rVV10": 0.31, "optB88-vdW": 0.27, "RPBE": 0.31, "range": "0.04 eV, 14% of their mean size (0.04 eV without RPBE)"}, "clean": {"rev-vdW-DF2": 0.19, "r²SCAN+rVV10": 0.18, "optB88-vdW": 0.2, "RPBE": 0.15}}, "top_above_the_free_molecule_eV": {"covered": {"rev-vdW-DF2": -4.22, "r²SCAN+rVV10": -4.66, "optB88-vdW": -4.15, "RPBE": -1.96, "range": "2.70 eV, 72% of their mean size (0.51 eV without RPBE)", "signs": "agree"}, "clean": {"rev-vdW-DF2": -6.87, "r²SCAN+rVV10": -7.64, "optB88-vdW": -6.7, "RPBE": -4.66}}, "rise_of_the_top_from_the_clean_face_eV": {"rev-vdW-DF2": 2.66, "r²SCAN+rVV10": 2.98, "optB88-vdW": 2.55, "RPBE": 2.7, "range": "0.43 eV, 16% of their mean size (0.43 eV without RPBE)", "signs": "agree"}, "rates": {"about": "By transition-state theory, at kT/h over the highest in free energy of the top and the two sides, with no tunnelling, diffusion or count of equivalent paths. Where two fragments meet, a constant is per site, and is to be multiplied by both coverages. The adsorbate's atoms vibrate harmonically on a rigid slab, with imaginary modes and those under 50 cm⁻¹ raised to that, which understates the entropy of what is loosely bound. They leave out the layer's own vibrations and the entropy of its arrangements. The products apart have no energy here, so no rise to them is counted.", "°C": [200, 300, 400], "forward": {"rev-vdW-DF2_zero_point_change_to_the_top_eV": -0.01, "rev-vdW-DF2_prefactor_over_the_top_at_300_°C_per_s": "2.5e+12", "log10_rate_constant_per_s": {"rev-vdW-DF2": [9.6, 10.1, 10.5], "r²SCAN+rVV10": [9.1, 9.7, 10.1], "optB88-vdW": [9.6, 10.1, 10.4], "RPBE": [9.1, 9.7, 10.1], "range": [0.5, 0.4, 0.4], "range_without_RPBE": [0.5, 0.4, 0.4]}}, "from_the_gas": {"about": "Of an ideal gas that is trapped at every collision, and then either leaves or takes this step, on 15 sites a nm².", "collisions_per_site_and_s_at_10_Pa": [4100.0, 3800.0, 3500.0], "log10_chance_per_collision": {"rev-vdW-DF2": [0.0, 0.0, 0.0], "r²SCAN+rVV10": [0.0, 0.0, 0.0], "optB88-vdW": [0.0, 0.0, 0.0], "RPBE": [0.0, 0.0, 0.0], "range": [0.0, 0.0, 0.0], "range_without_RPBE": [0.0, 0.0, 0.0]}}}, "in_rev-vdW-DF2": {"apart": {"MoO2I2*": "Mo to 4 Mo and 1 Si; I to 1 Mo; I to 2 Mo; O to 1 Si; O to 2 Mo and 1 Si"}, "along_the_path": {"before": {"eV_against_the_top_on_the_structures_mesh": -0.26, "parting_Mo1–I2_Å": 2.73, "bonded": "Mo to 4 Mo and 1 Si; I to 1 Mo; I to 2 Mo; O to 1 Si; O to 2 Mo and 1 Si"}, "top": {"eV_against_the_top_on_the_structures_mesh": 0.0, "parting_Mo1–I2_Å": 3.26, "bonded": "Mo to 4 Mo and 1 Si; I to 2 Mo (×2); O to 1 Si; O to 2 Mo and 1 Si"}, "after": {"eV_against_the_top_on_the_structures_mesh": -0.05, "parting_Mo1–I2_Å": 3.73, "bonded": "Mo to 4 Mo and 1 Si; I to 2 Mo (×2); O to 1 Si; O to 2 Mo and 1 Si"}}, "at_the_top": {"bonds_to_the_slab_Å": {"Mo1–Mo(s)": [2.49, 2.67, 3.02, 3.06], "Mo1–Si(l)": [2.83], "I2–Mo(s)": [2.81, 3.06], "I3–Mo(s)": [2.89, 2.97], "O4–Si(l)": [1.67], "O5–Si(l)": [1.72], "O5–Mo(s)": [2.17, 2.39]}, "own_bonds_Å": {"Mo1–I2": 3.26, "Mo1–I3": 2.82, "Mo1–O4": 1.98, "Mo1–O5": 2.17}, "bader_charge_e": -2.57, "bader_charges_e": {"Mo1": 0.88, "I2": -0.37, "I3": -0.36, "O4": -1.35, "O5": -1.37}, "work_function_eV": {"the_layer_alone": 4.76, "with_it": 4.77}, "wavenumbers_cm-1": "53i 45 61 74 93 106 114 159 168 218 342 386 476 565 596", "structure_Å": "Mo1 0.00 0.00 1.55; I2 -0.96 2.93 2.62; I3 2.54 -0.70 2.56; O4 -0.90 -1.62 2.24; O5 -2.04 0.50 1.01; Mo(s) -0.86 0.16 -0.78; Mo(s) 1.11 -1.73 -0.66; Mo(s) 0.26 2.68 0.11; Mo(s) 2.11 0.78 0.11; Si(l) -0.94 -2.58 0.87; Mo(s) -1.75 4.47 0.10; Mo(s) 4.10 -1.11 0.06; Mo(s) -2.78 2.04 -0.66; Si(l) -3.27 -0.67 0.73"}}, "doubts": ["Some of these results are doubtful; see the notes after them."], "notes_on_the_results": {"doubts": ["On PET-MAD 42 of 112 starts of MoO2I2* broke up, so it may split as it lands. Its state is only the lowest that stayed whole.", "On PET-MAD 84 of 112 starts of MoO2I2* on the clean face broke up, so it may split as it lands. Its state is only the lowest that stayed whole."]}, "run_times": ["a search for a fragment's layers with the learned potential PET-MAD (92 atoms): 1,812 s on 16 vCPUs (AMD EPYC).", "anneals by molecular dynamics, and relaxations with a learned potential, and not DFT (72 atoms): 118 s on one shared H100.", "relaxations with a learned potential, and not DFT (72 atoms): 1 s on one shared H100.", "rev-vdW-DF2 relaxation of a slab in our DFT code, 3 runs (72 atoms): 66 to 80 s each on 16 vCPUs (AMD EPYC, Intel Xeon).", "rev-vdW-DF2 single point on a slab in our DFT code, with a search for lower electronic states, 3 runs (72 to 77 atoms): 23 to 434 s each on 16 vCPUs (AMD EPYC).", "a search for a fragment's poses with the learned potential PET-MAD (77 atoms): 692 s on 16 vCPUs (Intel Xeon).", "a search for a step's saddles with the learned potential PET-MAD (77 atoms): 367 s on 16 vCPUs (AMD EPYC).", "rev-vdW-DF2 search for a saddle and its ends in our DFT code, with the learned potential PET-MAD choosing the steps (77 atoms): 1,775 s on 16 vCPUs (Intel Xeon).", "r²SCAN+rVV10 single point on a slab in our DFT code, with a search for lower electronic states, 2 runs (72 to 77 atoms): 157 to 201 s each on 16 vCPUs (AMD EPYC).", "optB88-vdW single point on a slab in our DFT code, with a search for lower electronic states, 2 runs (72 to 77 atoms): 59 to 220 s each on 16 vCPUs (Intel Xeon).", "RPBE single point on a slab in our DFT code, with a search for lower electronic states, 2 runs (72 to 77 atoms): 57 to 75 s each on 16 vCPUs (AMD EPYC, Intel Xeon).", "rev-vdW-DF2 force constants of an adsorbate by finite differences in our DFT code (77 atoms): 470 s on 16 vCPUs (AMD EPYC)."]}